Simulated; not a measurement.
{"material": "amorphous Al₀.₈Mg₀.₂O₁.₄ on 4H-SiC", "family": "amorphous insulators on GaN and silicon carbide", "design": {"channel": "4H-SiC", "host": "Al", "guest": "Mg", "share": 0.2, "nitrogen": 0}, "what": "one periodic stack of amorphous Al₀.₈Mg₀.₂O₁.₄ and 4H-SiC(0001), with two interfaces", "formula": "Al40Mg10C120H24O82Si120", "method": "Quenched from the melt with the learned potential PET-MAD, and partly relaxed in r²SCAN with the channel's inner planes held. The barriers use this stack's line-up, HSE06 edges for the channel, and dielectric-dependent PBE0 edges for the vibrating glass. The channel is two mirrored halves, whose backs are capped with hydrogen and face each other across a gap.", "check_against_measurements": {"summary": "Barriers for holes were compared with 18 photoemission values from three groups, mostly of simple oxides on GaN. A change of insulator within one group's values was 0.63 eV off, against 1.03 eV for predicting no change, but among the metal oxides alone it was hardly better than predicting no change. Barriers for electrons failed the same check (1.6 eV off, no better than no change), and oxynitrides, the interface's own dipole and the other properties are unchecked.", "properties": {"barrier for holes": {"bar": "missed, with an error in a change of 0.63 eV, where 0.5 was allowed and predicting no change gives 1.03", "least_change_taken_as_resolved": "0.65 eV"}}, "failed": {"barrier for electrons": "an error in a change of 1.63 eV, against a bar of 0.50 and 1.60 for predicting no change"}}, "known_limit": "Against 12 measured cases on GaN and SiC, ten of this method's conduction edges were within about 0.8 eV, as often high as low. MgO's was about 3 eV too low, and that of an oxide of Al and Ti 1.5 eV too high. So a change in the barrier for electrons between insulators was no better than predicting none.", "caveats": ["By our own rule, a cell is partly crystallised if its cations' strongest Bragg peak is over half a perfect crystal's. Glassy ones have 0.15 to 0.4 of it, and some lie between.", "The hybrid's gaps of these glasses can miss those of real films by about 2 eV either way. Silica's is 9.9 eV against a measured 8.9 (Afanas'ev and Stesmans, 2000), and MgO's barriers on GaN are 2.3 eV for holes and 0.1 for electrons, against a measured 1.2 and 2.8 (Supardan and colleagues, 2019)."], "against_photoemission": "This very pair wasn't compared. In the check's Al₂O₃ on 4H-SiC, the insulator's conduction edge over the channel's valence edge is 0.82 eV below one group's measured value, and the barrier for holes is 0.71 eV above one group's measured value. This design may miss by another amount.", "quench_ps": 13.8, "partly_crystallised": false, "strongest_bragg_peak_of_the_cations": 0.302, "barriers_ev": {"electrons": 0.779, "holes": 3.065}, "r2scan_gap_at_one_k_point_ev": 3.024, "largest_force_left_ev_angstrom": 0.105, "structure_from_learned_potential": {"lattice_angstrom": [[9.228, 5.328, 0.0], [-9.228, 5.328, 0.0], [0.0, 0.0, 44.553]], "sites_fractional": [["Si", 0.9991, 0.5039, 0.6142], ["Si", 0.1663, 0.8379, 0.6141], ["Si", 0.9988, 0.0028, 0.6143], ["Si", 0.1617, 0.3369, 0.6161], ["Si", 0.3312, 0.6698, 0.6151], ["Si", 0.3283, 0.1694, 0.6157], ["Si", 0.5034, 0.5021, 0.6165], ["Si", 0.6664, 0.8356, 0.6149], ["Si", 0.4945, 0.9972, 0.6161], ["Si", 0.6657, 0.3352, 0.6153], ["Si", 0.8348, 0.6716, 0.6141], ["Si", 0.8314, 0.1685, 0.6155], ["C", 0.1651, 0.6701, 0.6004], ["C", 0.3324, 0.0039, 0.6013], ["C", 0.1632, 0.171, 0.6012], ["C", 0.3331, 0.5012, 0.6027], ["C", 0.4989, 0.8339, 0.6011], ["C", 0.4982, 0.3337, 0.6017], ["C", 0.6668, 0.6686, 0.6011], ["C", 0.833, 0.0033, 0.601], ["C", 0.6637, 0.166, 0.6022], ["C", 0.8327, 0.5031, 0.6009], ["C", 0.0003, 0.8374, 0.6003], ["C", 0.9972, 0.3359, 0.6012], ["Si", 0.1664, 0.6673, 0.5583], ["Si", 0.3335, 0.0009, 0.5587], ["Si", 0.166, 0.1677, 0.5587], ["Si", 0.3334, 0.5, 0.5593], ["Si", 0.4998, 0.8333, 0.5587], ["Si", 0.4995, 0.3332, 0.559], ["Si", 0.6663, 0.6667, 0.5587], ["Si", 0.8334, 0.0008, 0.5585], ["Si", 0.6659, 0.1662, 0.5591], ["Si", 0.8332, 0.5005, 0.5584], ["Si", 0.0001, 0.834, 0.5581], ["Si", 0.9996, 0.3335, 0.5586], ["C", 0.1667, 0.5, 0.5446], ["C", 0.3333, 0.8333, 0.5446], ["C", 0.1667, 1.0, 0.5446], ["C", 0.3333, 0.3333, 0.5446], ["C", 0.5, 0.6667, 0.5446], ["C", 0.5, 0.1667, 0.5446], ["C", 0.6667, 0.5, 0.5446], ["C", 0.8333, 0.8333, 0.5446], ["C", 0.6667, 1.0, 0.5446], ["C", 0.8333, 0.3333, 0.5446], ["C", 0.0, 0.6667, 0.5446], ["C", 0.0, 0.1667, 0.5446], ["Si", 0.1667, 0.5, 0.5021], ["Si", 0.3333, 0.8333, 0.5021], ["Si", 0.1667, 1.0, 0.5021], ["Si", 0.3333, 0.3333, 0.5021], ["Si", 0.5, 0.6667, 0.5021], ["Si", 0.5, 0.1667, 0.5021], ["Si", 0.6667, 0.5, 0.5021], ["Si", 0.8333, 0.8333, 0.5021], ["Si", 0.6667, 1.0, 0.5021], ["Si", 0.8333, 0.3333, 0.5021], ["Si", 0.0, 0.6667, 0.5021], ["Si", 0.0, 0.1667, 0.5021], ["C", 0.1667, 0.6667, 0.4879], ["C", 0.3333, 0.0, 0.4879], ["C", 0.1667, 0.1667, 0.4879], ["C", 0.3333, 0.5, 0.4879], ["C", 0.5, 0.8333, 0.4879], ["C", 0.5, 0.3333, 0.4879], ["C", 0.6667, 0.6667, 0.4879], ["C", 0.8333, 0.0, 0.4879], ["C", 0.6667, 0.1667, 0.4879], ["C", 0.8333, 0.5, 0.4879], ["C", 0.0, 0.8333, 0.4879], ["C", 0.0, 0.3333, 0.4879], ["Si", 0.1667, 0.6667, 0.4455], ["Si", 0.3333, 0.0, 0.4455], ["Si", 0.1667, 0.1667, 0.4455], ["Si", 0.3333, 0.5, 0.4455], ["Si", 0.5, 0.8333, 0.4455], ["Si", 0.5, 0.3333, 0.4455], ["Si", 0.6667, 0.6667, 0.4455], ["Si", 0.8333, 0.0, 0.4455], ["Si", 0.6667, 0.1667, 0.4455], ["Si", 0.8333, 0.5, 0.4455], ["Si", 0.0, 0.8333, 0.4455], ["Si", 0.0, 0.3333, 0.4455], ["C", 1.0, 0.5, 0.4315], ["C", 0.1667, 0.8333, 0.4315], ["C", 0.0, 0.0, 0.4315], ["C", 0.1667, 0.3333, 0.4315], ["C", 0.3333, 0.6667, 0.4315], ["C", 0.3333, 0.1667, 0.4315], ["C", 0.5, 0.5, 0.4315], ["C", 0.6667, 0.8333, 0.4315], ["C", 0.5, 1.0, 0.4315], ["C", 0.6667, 0.3333, 0.4315], ["C", 0.8333, 0.6667, 0.4315], ["C", 0.8333, 0.1667, 0.4315], ["Si", 1.0, 0.5, 0.389], ["Si", 0.1667, 0.8333, 0.389], ["Si", 0.0, 0.0, 0.389], ["Si", 0.1667, 0.3333, 0.389], ["Si", 0.3333, 0.6667, 0.389], ["Si", 0.3333, 0.1667, 0.389], ["Si", 0.5, 0.5, 0.389], ["Si", 0.6667, 0.8333, 0.389], ["Si", 0.5, 1.0, 0.389], ["Si", 0.6667, 0.3333, 0.389], ["Si", 0.8333, 0.6667, 0.389], ["Si", 0.8333, 0.1667, 0.389], ["C", 0.1667, 0.6667, 0.3749], ["C", 0.3333, 0.0, 0.3749], ["C", 0.1667, 0.1667, 0.3749], ["C", 0.3333, 0.5, 0.3749], ["C", 0.5, 0.8333, 0.3749], ["C", 0.5, 0.3333, 0.3749], ["C", 0.6667, 0.6667, 0.3749], ["C", 0.8333, 0.0, 0.3749], ["C", 0.6667, 0.1667, 0.3749], ["C", 0.8333, 0.5, 0.3749], ["C", 0.0, 0.8333, 0.3749], ["C", 0.0, 0.3333, 0.3749], ["H", 0.1667, 0.6667, 0.3509], ["H", 0.3333, 0.0, 0.3509], ["H", 0.1667, 0.1667, 0.3509], ["H", 0.3333, 0.5, 0.3509], ["H", 0.5, 0.8333, 0.3509], ["H", 0.5, 0.3333, 0.3509], ["H", 0.6667, 0.6667, 0.3509], ["H", 0.8333, 0.0, 0.3509], ["H", 0.6667, 0.1667, 0.3509], ["H", 0.8333, 0.5, 0.3509], ["H", 0.0, 0.8333, 0.3509], ["H", 0.0, 0.3333, 0.3509], ["Si", 0.0016, 0.5029, 0.9998], ["Si", 0.1643, 0.8344, 0.0017], ["Si", 0.0007, 0.01, 0.9998], ["Si", 0.1741, 0.3365, 0.0001], ["Si", 0.3342, 0.6684, 0.0006], ["Si", 0.3355, 0.1679, 0.0012], ["Si", 0.4995, 0.4949, 0.9985], ["Si", 0.6657, 0.8339, 0.0002], ["Si", 0.5007, 0.9969, 0.0009], ["Si", 0.67, 0.3332, 0.9995], ["Si", 0.8369, 0.669, 0.9991], ["Si", 0.8395, 0.1726, 0.9985], ["C", 0.1671, 0.6693, 0.0146], ["C", 0.3339, 0.0002, 0.0144], ["C", 0.1702, 0.169, 0.0146], ["C", 0.3378, 0.5019, 0.0138], ["C", 0.5008, 0.8332, 0.015], ["C", 0.503, 0.3325, 0.014], ["C", 0.6672, 0.6648, 0.0124], ["C", 0.8323, 0.0033, 0.0139], ["C", 0.6696, 0.167, 0.0129], ["C", 0.8334, 0.5014, 0.0138], ["C", 0.9987, 0.8377, 0.0134], ["C", 0.0048, 0.3357, 0.0134], ["Si", 0.1667, 0.667, 0.0568], ["Si", 0.3333, 0.9999, 0.0569], ["Si", 0.1671, 0.167, 0.0568], ["Si", 0.3343, 0.5003, 0.0564], ["Si", 0.5002, 0.8333, 0.0569], ["Si", 0.5007, 0.3335, 0.0566], ["Si", 0.6665, 0.6658, 0.0559], ["Si", 0.833, 0.001, 0.0564], ["Si", 0.6677, 0.1668, 0.0562], ["Si", 0.833, 0.5003, 0.0563], ["Si", 0.9992, 0.8339, 0.0564], ["Si", 0.0008, 0.3335, 0.0562], ["C", 0.1667, 0.5, 0.0705], ["C", 0.3333, 0.8333, 0.0705], ["C", 0.1667, 1.0, 0.0705], ["C", 0.3333, 0.3333, 0.0705], ["C", 0.5, 0.6667, 0.0705], ["C", 0.5, 0.1667, 0.0705], ["C", 0.6667, 0.5, 0.0705], ["C", 0.8333, 0.8333, 0.0705], ["C", 0.6667, 1.0, 0.0705], ["C", 0.8333, 0.3333, 0.0705], ["C", 0.0, 0.6667, 0.0705], ["C", 0.0, 0.1667, 0.0705], ["Si", 0.1667, 0.5, 0.113], ["Si", 0.3333, 0.8333, 0.113], ["Si", 0.1667, 1.0, 0.113], ["Si", 0.3333, 0.3333, 0.113], ["Si", 0.5, 0.6667, 0.113], ["Si", 0.5, 0.1667, 0.113], ["Si", 0.6667, 0.5, 0.113], ["Si", 0.8333, 0.8333, 0.113], ["Si", 0.6667, 1.0, 0.113], ["Si", 0.8333, 0.3333, 0.113], ["Si", 0.0, 0.6667, 0.113], ["Si", 0.0, 0.1667, 0.113], ["C", 0.1667, 0.6667, 0.1272], ["C", 0.3333, 0.0, 0.1272], ["C", 0.1667, 0.1667, 0.1272], ["C", 0.3333, 0.5, 0.1272], ["C", 0.5, 0.8333, 0.1272], ["C", 0.5, 0.3333, 0.1272], ["C", 0.6667, 0.6667, 0.1272], ["C", 0.8333, 0.0, 0.1272], ["C", 0.6667, 0.1667, 0.1272], ["C", 0.8333, 0.5, 0.1272], ["C", 0.0, 0.8333, 0.1272], ["C", 0.0, 0.3333, 0.1272], ["Si", 0.1667, 0.6667, 0.1696], ["Si", 0.3333, 0.0, 0.1696], ["Si", 0.1667, 0.1667, 0.1696], ["Si", 0.3333, 0.5, 0.1696], ["Si", 0.5, 0.8333, 0.1696], ["Si", 0.5, 0.3333, 0.1696], ["Si", 0.6667, 0.6667, 0.1696], ["Si", 0.8333, 0.0, 0.1696], ["Si", 0.6667, 0.1667, 0.1696], ["Si", 0.8333, 0.5, 0.1696], ["Si", 0.0, 0.8333, 0.1696], ["Si", 0.0, 0.3333, 0.1696], ["C", 1.0, 0.5, 0.1836], ["C", 0.1667, 0.8333, 0.1836], ["C", 0.0, 0.0, 0.1836], ["C", 0.1667, 0.3333, 0.1836], ["C", 0.3333, 0.6667, 0.1836], ["C", 0.3333, 0.1667, 0.1836], ["C", 0.5, 0.5, 0.1836], ["C", 0.6667, 0.8333, 0.1836], ["C", 0.5, 1.0, 0.1836], ["C", 0.6667, 0.3333, 0.1836], ["C", 0.8333, 0.6667, 0.1836], ["C", 0.8333, 0.1667, 0.1836], ["Si", 1.0, 0.5, 0.2261], ["Si", 0.1667, 0.8333, 0.2261], ["Si", 0.0, 0.0, 0.2261], ["Si", 0.1667, 0.3333, 0.2261], ["Si", 0.3333, 0.6667, 0.2261], ["Si", 0.3333, 0.1667, 0.2261], ["Si", 0.5, 0.5, 0.2261], ["Si", 0.6667, 0.8333, 0.2261], ["Si", 0.5, 1.0, 0.2261], ["Si", 0.6667, 0.3333, 0.2261], ["Si", 0.8333, 0.6667, 0.2261], ["Si", 0.8333, 0.1667, 0.2261], ["C", 0.1667, 0.6667, 0.2402], ["C", 0.3333, 0.0, 0.2402], ["C", 0.1667, 0.1667, 0.2402], ["C", 0.3333, 0.5, 0.2402], ["C", 0.5, 0.8333, 0.2402], ["C", 0.5, 0.3333, 0.2402], ["C", 0.6667, 0.6667, 0.2402], ["C", 0.8333, 0.0, 0.2402], ["C", 0.6667, 0.1667, 0.2402], ["C", 0.8333, 0.5, 0.2402], ["C", 0.0, 0.8333, 0.2402], ["C", 0.0, 0.3333, 0.2402], ["H", 0.1667, 0.6667, 0.2642], ["H", 0.3333, 0.0, 0.2642], ["H", 0.1667, 0.1667, 0.2642], ["H", 0.3333, 0.5, 0.2642], ["H", 0.5, 0.8333, 0.2642], ["H", 0.5, 0.3333, 0.2642], ["H", 0.6667, 0.6667, 0.2642], ["H", 0.8333, 0.0, 0.2642], ["H", 0.6667, 0.1667, 0.2642], ["H", 0.8333, 0.5, 0.2642], ["H", 0.0, 0.8333, 0.2642], ["H", 0.0, 0.3333, 0.2642], ["O", 0.0043, 0.5101, 0.6518], ["O", 0.8446, 0.396, 0.9085], ["Mg", 0.8256, 0.902, 0.9378], ["Al", 0.1455, 0.1783, 0.738], ["Mg", 0.4954, 0.7893, 0.9362], ["O", 0.0088, 0.8365, 0.6959], ["O", 0.9101, 0.0816, 0.9113], ["O", 0.4592, 0.1571, 0.7494], ["Al", 0.9516, 0.9749, 0.8333], ["O", 0.4541, 0.8384, 0.7033], ["O", 0.3374, 0.6811, 0.9068], ["O", 0.6466, 0.176, 0.6991], ["Al", 0.0457, 0.0369, 0.8955], ["O", 0.7289, 0.5924, 0.8992], ["Al", 0.1169, 0.6243, 0.7662], ["O", 0.3399, 0.1606, 0.9633], ["O", 0.1471, 0.3442, 0.6539], ["Mg", 0.3293, 0.4903, 0.767], ["Mg", 0.5673, 0.0802, 0.7697], ["O", 0.2687, 0.0951, 0.8029], ["O", 0.8011, 0.5312, 0.8111], ["O", 0.3952, 0.4487, 0.9067], ["O", 0.1797, 0.1798, 0.9174], ["O", 0.7661, 0.1679, 0.759], ["O", 0.6483, 0.0256, 0.8515], ["Al", 0.7036, 0.7479, 0.7339], ["O", 0.1201, 0.7936, 0.7629], ["Al", 0.9955, 0.4002, 0.8823], ["O", 0.1896, 0.3299, 0.9634], ["O", 0.3108, 0.6704, 0.6514], ["O", 0.8478, 0.675, 0.9609], ["Al", 0.917, 0.3104, 0.7399], ["O", 0.6796, 0.3331, 0.9619], ["O", 0.4821, 0.9863, 0.9641], ["O", 0.0141, 0.2153, 0.7521], ["O", 0.3017, 0.2999, 0.7577], ["O", 0.316, 0.0112, 0.6964], ["O", 0.8371, 0.7175, 0.7495], ["Al", 0.989, 0.6618, 0.6768], ["Al", 0.1686, 0.0155, 0.6758], ["O", 0.6828, 0.8457, 0.6512], ["Al", 0.2773, 0.5051, 0.8947], ["O", 0.3006, 0.1664, 0.6519], ["O", 0.3459, 0.9787, 0.9121], ["Al", 0.696, 0.734, 0.8803], ["O", 0.9631, 0.4752, 0.7544], ["Mg", 0.6397, 0.987, 0.6816], ["O", 0.9521, 0.5205, 0.8601], ["Al", 0.4833, 0.9793, 0.8309], ["O", 0.819, 0.3115, 0.8171], ["Al", 0.4067, 0.2374, 0.7774], ["Mg", 0.6732, 0.4994, 0.9405], ["O", 0.4944, 0.4639, 0.9617], ["Al", 0.1315, 0.9415, 0.7848], ["O", 0.6584, 0.847, 0.9043], ["Al", 0.8561, 0.0771, 0.7708], ["O", 0.6428, 0.3739, 0.8596], ["O", 0.6311, 0.6873, 0.8042], ["Al", 0.3504, 0.308, 0.9357], ["Al", 0.4944, 0.5187, 0.8228], ["O", 0.5565, 0.5904, 0.8597], ["O", 0.5171, 0.6679, 0.7472], ["Al", 0.8234, 0.8407, 0.6741], ["O", 0.8899, 0.0789, 0.811], ["Al", 0.7994, 0.4886, 0.8814], ["Mg", 0.2624, 0.7968, 0.8872], ["Al", 0.0107, 0.757, 0.936], ["O", 0.7405, 0.8967, 0.7604], ["Al", 0.4923, 0.1304, 0.8946], ["O", 0.4782, 0.9734, 0.6524], ["O", 0.8349, 0.1735, 0.653], ["Al", 0.6539, 0.5, 0.6809], ["Al", 0.6549, 0.3439, 0.8188], ["O", 0.2925, 0.5081, 0.7003], ["Al", 0.0441, 0.2119, 0.9383], ["O", 0.5432, 0.1537, 0.8087], ["O", 0.1811, 0.494, 0.8612], ["O", 0.6597, 0.8333, 0.9639], ["O", 0.164, 0.8455, 0.6515], ["Mg", 0.1612, 0.5873, 0.9378], ["Al", 0.9383, 0.499, 0.8208], ["O", 0.1636, 0.8515, 0.9636], ["O", 0.9482, 0.313, 0.6999], ["Al", 0.7945, 0.3258, 0.68], ["O", 0.5166, 0.497, 0.653], ["O", 0.9992, 0.5108, 0.9643], ["Al", 0.4834, 0.1758, 0.709], ["O", 0.8323, 0.888, 0.8619], ["O", 0.1144, 0.5958, 0.8065], ["O", 0.5181, 0.9042, 0.7946], ["O", 0.3761, 0.3306, 0.8487], ["O", 0.0851, 0.6868, 0.9119], ["O", 0.9978, 0.9973, 0.6522], ["Al", 0.0105, 0.8225, 0.7351], ["Al", 0.3338, 0.9975, 0.9499], ["Al", 0.9716, 0.1658, 0.6806], ["O", 0.3539, 0.5505, 0.8094], ["O", 0.8346, 0.9917, 0.6966], ["O", 0.3381, 0.8007, 0.8441], ["O", 0.3328, 0.6718, 0.9646], ["Al", 0.8096, 0.1617, 0.8337], ["O", 0.1547, 0.6769, 0.6937], ["Al", 0.2599, 0.6194, 0.8306], ["O", 0.505, 0.3487, 0.7], ["Al", 0.3233, 0.8514, 0.6785], ["Mg", 0.8077, 0.6922, 0.7927], ["O", 0.8561, 0.1967, 0.9604], ["Al", 0.1701, 0.526, 0.6745], ["Al", 0.7627, 0.2632, 0.9369], ["O", 0.6969, 0.6853, 0.6972], ["O", 0.8965, 0.2189, 0.8681], ["O", 0.4054, 0.074, 0.8583], ["O", 0.1122, 0.062, 0.8569], ["Al", 0.297, 0.1446, 0.8426], ["O", 0.6499, 0.1211, 0.9094], ["O", 0.1398, 0.1657, 0.6982], ["Al", 0.7456, 0.0403, 0.8886], ["O", 0.1009, 0.3947, 0.914], ["O", 0.9809, 0.8688, 0.8079], ["O", 0.0864, 0.002, 0.7513], ["Al", 0.5764, 0.7862, 0.7823], ["O", 0.8265, 0.5067, 0.693], ["Mg", 0.3371, 0.3577, 0.6797], ["Al", 0.3793, 0.6716, 0.7211], ["O", 0.9732, 0.872, 0.9149], ["O", 0.2692, 0.6273, 0.7532], ["O", 0.993, 0.0365, 0.964], ["O", 0.4942, 0.2882, 0.9102], ["O", 0.524, 0.39, 0.7998], ["O", 0.6801, 0.3482, 0.6516], ["Al", 0.5033, 0.4145, 0.8791], ["O", 0.8484, 0.6873, 0.6514]]}, "structure_after_r2scan": {"lattice_angstrom": [[9.228, 5.328, 0.0], [-9.228, 5.328, 0.0], [0.0, 0.0, 44.553]], "sites_fractional": [["Si", 0.9988, 0.5016, 0.6142], ["Si", 0.1661, 0.8355, 0.6141], ["Si", 0.9987, 0.0005, 0.6143], ["Si", 0.1618, 0.3348, 0.616], ["Si", 0.3311, 0.6677, 0.6153], ["Si", 0.3285, 0.1673, 0.6157], ["Si", 0.5035, 0.5004, 0.6165], ["Si", 0.6663, 0.8339, 0.6151], ["Si", 0.4943, 0.9951, 0.6162], ["Si", 0.6657, 0.3334, 0.6153], ["Si", 0.8343, 0.6693, 0.6141], ["Si", 0.8312, 0.1667, 0.6155], ["C", 0.1651, 0.668, 0.6005], ["C", 0.3323, 0.0018, 0.6013], ["C", 0.1634, 0.1688, 0.6012], ["C", 0.3333, 0.4997, 0.6028], ["C", 0.4988, 0.832, 0.6012], ["C", 0.4982, 0.332, 0.6017], ["C", 0.6666, 0.6671, 0.6012], ["C", 0.8331, 0.0015, 0.601], ["C", 0.6633, 0.1642, 0.6023], ["C", 0.8325, 0.5012, 0.6009], ["C", 0.0001, 0.8351, 0.6004], ["C", 0.9973, 0.334, 0.6011], ["Si", 0.1663, 0.6672, 0.5584], ["Si", 0.3335, 0.0008, 0.5589], ["Si", 0.1659, 0.1675, 0.5588], ["Si", 0.3335, 0.4998, 0.5595], ["Si", 0.4998, 0.8331, 0.5589], ["Si", 0.4995, 0.3329, 0.5591], ["Si", 0.6663, 0.6665, 0.5588], ["Si", 0.8334, 0.0007, 0.5587], ["Si", 0.6658, 0.1659, 0.5592], ["Si", 0.8333, 0.5005, 0.5586], ["Si", 0.0001, 0.8338, 0.5583], ["Si", 0.9995, 0.3333, 0.5587], ["C", 0.1667, 0.5, 0.5446], ["C", 0.3333, 0.8333, 0.5446], ["C", 0.1667, 1.0, 0.5446], ["C", 0.3333, 0.3333, 0.5446], ["C", 0.5, 0.6667, 0.5446], ["C", 0.5, 0.1667, 0.5446], ["C", 0.6667, 0.5, 0.5446], ["C", 0.8333, 0.8333, 0.5446], ["C", 0.6667, 1.0, 0.5446], ["C", 0.8333, 0.3333, 0.5446], ["C", 0.0, 0.6667, 0.5446], ["C", 0.0, 0.1667, 0.5446], ["Si", 0.1667, 0.5, 0.5021], ["Si", 0.3333, 0.8333, 0.5021], ["Si", 0.1667, 1.0, 0.5021], ["Si", 0.3333, 0.3333, 0.5021], ["Si", 0.5, 0.6667, 0.5021], ["Si", 0.5, 0.1667, 0.5021], ["Si", 0.6667, 0.5, 0.5021], ["Si", 0.8333, 0.8333, 0.5021], ["Si", 0.6667, 1.0, 0.5021], ["Si", 0.8333, 0.3333, 0.5021], ["Si", 0.0, 0.6667, 0.5021], ["Si", 0.0, 0.1667, 0.5021], ["C", 0.1667, 0.6667, 0.4879], ["C", 0.3333, 0.0, 0.4879], ["C", 0.1667, 0.1667, 0.4879], ["C", 0.3333, 0.5, 0.4879], ["C", 0.5, 0.8333, 0.4879], ["C", 0.5, 0.3333, 0.4879], ["C", 0.6667, 0.6667, 0.4879], ["C", 0.8333, 0.0, 0.4879], ["C", 0.6667, 0.1667, 0.4879], ["C", 0.8333, 0.5, 0.4879], ["C", 0.0, 0.8333, 0.4879], ["C", 0.0, 0.3333, 0.4879], ["Si", 0.1667, 0.6667, 0.4455], ["Si", 0.3333, 0.0, 0.4455], ["Si", 0.1667, 0.1667, 0.4455], ["Si", 0.3333, 0.5, 0.4455], ["Si", 0.5, 0.8333, 0.4455], ["Si", 0.5, 0.3333, 0.4455], ["Si", 0.6667, 0.6667, 0.4455], ["Si", 0.8333, 0.0, 0.4455], ["Si", 0.6667, 0.1667, 0.4455], ["Si", 0.8333, 0.5, 0.4455], ["Si", 0.0, 0.8333, 0.4455], ["Si", 0.0, 0.3333, 0.4455], ["C", 1.0, 0.5, 0.4315], ["C", 0.1667, 0.8333, 0.4315], ["C", 0.0, 0.0, 0.4315], ["C", 0.1667, 0.3333, 0.4315], ["C", 0.3333, 0.6667, 0.4315], ["C", 0.3333, 0.1667, 0.4315], ["C", 0.5, 0.5, 0.4315], ["C", 0.6667, 0.8333, 0.4315], ["C", 0.5, 1.0, 0.4315], ["C", 0.6667, 0.3333, 0.4315], ["C", 0.8333, 0.6667, 0.4315], ["C", 0.8333, 0.1667, 0.4315], ["Si", 1.0, 0.5, 0.389], ["Si", 0.1667, 0.8333, 0.389], ["Si", 0.0, 0.0, 0.389], ["Si", 0.1667, 0.3333, 0.389], ["Si", 0.3333, 0.6667, 0.389], ["Si", 0.3333, 0.1667, 0.389], ["Si", 0.5, 0.5, 0.389], ["Si", 0.6667, 0.8333, 0.389], ["Si", 0.5, 1.0, 0.389], ["Si", 0.6667, 0.3333, 0.389], ["Si", 0.8333, 0.6667, 0.389], ["Si", 0.8333, 0.1667, 0.389], ["C", 0.1667, 0.6667, 0.3749], ["C", 0.3333, 0.0, 0.3749], ["C", 0.1667, 0.1667, 0.3749], ["C", 0.3333, 0.5, 0.3749], ["C", 0.5, 0.8333, 0.3749], ["C", 0.5, 0.3333, 0.3749], ["C", 0.6667, 0.6667, 0.3749], ["C", 0.8333, 0.0, 0.3749], ["C", 0.6667, 0.1667, 0.3749], ["C", 0.8333, 0.5, 0.3749], ["C", 0.0, 0.8333, 0.3749], ["C", 0.0, 0.3333, 0.3749], ["H", 0.1667, 0.6667, 0.3509], ["H", 0.3333, 0.0, 0.3509], ["H", 0.1667, 0.1667, 0.3509], ["H", 0.3333, 0.5, 0.3509], ["H", 0.5, 0.8333, 0.3509], ["H", 0.5, 0.3333, 0.3509], ["H", 0.6667, 0.6667, 0.3509], ["H", 0.8333, 0.0, 0.3509], ["H", 0.6667, 0.1667, 0.3509], ["H", 0.8333, 0.5, 0.3509], ["H", 0.0, 0.8333, 0.3509], ["H", 0.0, 0.3333, 0.3509], ["Si", 0.0011, 0.5001, 0.9996], ["Si", 0.1639, 0.8313, 0.0016], ["Si", 0.9997, 0.0064, 0.9998], ["Si", 0.1728, 0.3334, 0.9999], ["Si", 0.3336, 0.6657, 0.0003], ["Si", 0.3345, 0.165, 0.001], ["Si", 0.4985, 0.4924, 0.9984], ["Si", 0.6646, 0.8307, 0.0], ["Si", 0.4999, 0.9942, 0.0007], ["Si", 0.6693, 0.33, 0.9994], ["Si", 0.8364, 0.6662, 0.9991], ["Si", 0.8386, 0.1692, 0.9986], ["C", 0.1666, 0.6665, 0.0145], ["C", 0.3333, 0.9977, 0.0143], ["C", 0.1694, 0.1662, 0.0145], ["C", 0.3365, 0.4991, 0.0137], ["C", 0.5002, 0.8308, 0.0149], ["C", 0.5022, 0.3299, 0.0138], ["C", 0.6666, 0.6622, 0.0123], ["C", 0.8314, 0.9998, 0.0139], ["C", 0.6687, 0.1641, 0.0129], ["C", 0.833, 0.4986, 0.0137], ["C", 0.9987, 0.835, 0.0133], ["C", 0.004, 0.3331, 0.0134], ["Si", 0.1666, 0.6668, 0.0566], ["Si", 0.3332, 0.9997, 0.0567], ["Si", 0.1671, 0.1667, 0.0566], ["Si", 0.3342, 0.5, 0.0561], ["Si", 0.5002, 0.8331, 0.0567], ["Si", 0.5007, 0.3333, 0.0563], ["Si", 0.6664, 0.6655, 0.0557], ["Si", 0.8328, 0.0007, 0.0562], ["Si", 0.6676, 0.1664, 0.056], ["Si", 0.8329, 0.5001, 0.0561], ["Si", 0.9992, 0.8337, 0.0562], ["Si", 0.0008, 0.3332, 0.056], ["C", 0.1667, 0.5, 0.0705], ["C", 0.3333, 0.8333, 0.0705], ["C", 0.1667, 1.0, 0.0705], ["C", 0.3333, 0.3333, 0.0705], ["C", 0.5, 0.6667, 0.0705], ["C", 0.5, 0.1667, 0.0705], ["C", 0.6667, 0.5, 0.0705], ["C", 0.8333, 0.8333, 0.0705], ["C", 0.6667, 1.0, 0.0705], ["C", 0.8333, 0.3333, 0.0705], ["C", 0.0, 0.6667, 0.0705], ["C", 0.0, 0.1667, 0.0705], ["Si", 0.1667, 0.5, 0.113], ["Si", 0.3333, 0.8333, 0.113], ["Si", 0.1667, 1.0, 0.113], ["Si", 0.3333, 0.3333, 0.113], ["Si", 0.5, 0.6667, 0.113], ["Si", 0.5, 0.1667, 0.113], ["Si", 0.6667, 0.5, 0.113], ["Si", 0.8333, 0.8333, 0.113], ["Si", 0.6667, 1.0, 0.113], ["Si", 0.8333, 0.3333, 0.113], ["Si", 0.0, 0.6667, 0.113], ["Si", 0.0, 0.1667, 0.113], ["C", 0.1667, 0.6667, 0.1272], ["C", 0.3333, 0.0, 0.1272], ["C", 0.1667, 0.1667, 0.1272], ["C", 0.3333, 0.5, 0.1272], ["C", 0.5, 0.8333, 0.1272], ["C", 0.5, 0.3333, 0.1272], ["C", 0.6667, 0.6667, 0.1272], ["C", 0.8333, 0.0, 0.1272], ["C", 0.6667, 0.1667, 0.1272], ["C", 0.8333, 0.5, 0.1272], ["C", 0.0, 0.8333, 0.1272], ["C", 0.0, 0.3333, 0.1272], ["Si", 0.1667, 0.6667, 0.1696], ["Si", 0.3333, 0.0, 0.1696], ["Si", 0.1667, 0.1667, 0.1696], ["Si", 0.3333, 0.5, 0.1696], ["Si", 0.5, 0.8333, 0.1696], ["Si", 0.5, 0.3333, 0.1696], ["Si", 0.6667, 0.6667, 0.1696], ["Si", 0.8333, 0.0, 0.1696], ["Si", 0.6667, 0.1667, 0.1696], ["Si", 0.8333, 0.5, 0.1696], ["Si", 0.0, 0.8333, 0.1696], ["Si", 0.0, 0.3333, 0.1696], ["C", 1.0, 0.5, 0.1836], ["C", 0.1667, 0.8333, 0.1836], ["C", 0.0, 0.0, 0.1836], ["C", 0.1667, 0.3333, 0.1836], ["C", 0.3333, 0.6667, 0.1836], ["C", 0.3333, 0.1667, 0.1836], ["C", 0.5, 0.5, 0.1836], ["C", 0.6667, 0.8333, 0.1836], ["C", 0.5, 1.0, 0.1836], ["C", 0.6667, 0.3333, 0.1836], ["C", 0.8333, 0.6667, 0.1836], ["C", 0.8333, 0.1667, 0.1836], ["Si", 1.0, 0.5, 0.2261], ["Si", 0.1667, 0.8333, 0.2261], ["Si", 0.0, 0.0, 0.2261], ["Si", 0.1667, 0.3333, 0.2261], ["Si", 0.3333, 0.6667, 0.2261], ["Si", 0.3333, 0.1667, 0.2261], ["Si", 0.5, 0.5, 0.2261], ["Si", 0.6667, 0.8333, 0.2261], ["Si", 0.5, 1.0, 0.2261], ["Si", 0.6667, 0.3333, 0.2261], ["Si", 0.8333, 0.6667, 0.2261], ["Si", 0.8333, 0.1667, 0.2261], ["C", 0.1667, 0.6667, 0.2402], ["C", 0.3333, 0.0, 0.2402], ["C", 0.1667, 0.1667, 0.2402], ["C", 0.3333, 0.5, 0.2402], ["C", 0.5, 0.8333, 0.2402], ["C", 0.5, 0.3333, 0.2402], ["C", 0.6667, 0.6667, 0.2402], ["C", 0.8333, 0.0, 0.2402], ["C", 0.6667, 0.1667, 0.2402], ["C", 0.8333, 0.5, 0.2402], ["C", 0.0, 0.8333, 0.2402], ["C", 0.0, 0.3333, 0.2402], ["H", 0.1667, 0.6667, 0.2642], ["H", 0.3333, 0.0, 0.2642], ["H", 0.1667, 0.1667, 0.2642], ["H", 0.3333, 0.5, 0.2642], ["H", 0.5, 0.8333, 0.2642], ["H", 0.5, 0.3333, 0.2642], ["H", 0.6667, 0.6667, 0.2642], ["H", 0.8333, 0.0, 0.2642], ["H", 0.6667, 0.1667, 0.2642], ["H", 0.8333, 0.5, 0.2642], ["H", 0.0, 0.8333, 0.2642], ["H", 0.0, 0.3333, 0.2642], ["O", 0.0036, 0.5064, 0.6518], ["O", 0.8426, 0.3869, 0.9084], ["Mg", 0.8246, 0.8959, 0.9378], ["Al", 0.1442, 0.1696, 0.7379], ["Mg", 0.4942, 0.7843, 0.936], ["O", 0.0088, 0.8326, 0.6958], ["O", 0.9093, 0.0752, 0.9113], ["O", 0.459, 0.1499, 0.7492], ["Al", 0.9507, 0.966, 0.8331], ["O", 0.4526, 0.8333, 0.7035], ["O", 0.3365, 0.6743, 0.9066], ["O", 0.6467, 0.1724, 0.699], ["Al", 0.0451, 0.0309, 0.8954], ["O", 0.7281, 0.5854, 0.899], ["Al", 0.1148, 0.6151, 0.7662], ["O", 0.3385, 0.1553, 0.9631], ["O", 0.1469, 0.3404, 0.6538], ["Mg", 0.3279, 0.4818, 0.7668], ["Mg", 0.566, 0.0718, 0.7697], ["O", 0.2674, 0.087, 0.8026], ["O", 0.7994, 0.5225, 0.8111], ["O", 0.3945, 0.4425, 0.9065], ["O", 0.1789, 0.174, 0.9173], ["O", 0.7644, 0.1584, 0.7588], ["O", 0.6473, 0.0169, 0.8515], ["Al", 0.7026, 0.7405, 0.7337], ["O", 0.1178, 0.7842, 0.7627], ["Al", 0.994, 0.3918, 0.882], ["O", 0.1882, 0.3251, 0.9632], ["O", 0.3098, 0.6667, 0.6515], ["O", 0.8464, 0.67, 0.9609], ["Al", 0.9149, 0.3013, 0.7398], ["O", 0.6781, 0.327, 0.9618], ["O", 0.4811, 0.9827, 0.964], ["O", 0.0126, 0.2066, 0.7518], ["O", 0.2998, 0.2909, 0.7577], ["O", 0.3156, 0.0069, 0.6963], ["O", 0.8357, 0.7093, 0.7491], ["Al", 0.988, 0.6575, 0.6766], ["Al", 0.1686, 0.0112, 0.6755], ["O", 0.6827, 0.8425, 0.6513], ["Al", 0.2767, 0.4985, 0.8944], ["O", 0.301, 0.1626, 0.6519], ["O", 0.3442, 0.9717, 0.9119], ["Al", 0.6949, 0.7269, 0.8801], ["O", 0.9612, 0.4654, 0.7546], ["Mg", 0.639, 0.9827, 0.6816], ["O", 0.9503, 0.5117, 0.86], ["Al", 0.482, 0.9705, 0.8308], ["O", 0.8171, 0.3023, 0.8171], ["Al", 0.4058, 0.229, 0.7773], ["Mg", 0.6719, 0.4933, 0.9404], ["O", 0.4936, 0.4598, 0.9616], ["Al", 0.1303, 0.9326, 0.7846], ["O", 0.6573, 0.8398, 0.9041], ["Al", 0.8548, 0.0684, 0.7706], ["O", 0.6415, 0.3665, 0.8597], ["O", 0.6291, 0.6767, 0.8038], ["Al", 0.3495, 0.3028, 0.9356], ["Al", 0.4926, 0.5096, 0.8227], ["O", 0.556, 0.5828, 0.8595], ["O", 0.516, 0.6605, 0.7469], ["Al", 0.8233, 0.8369, 0.6739], ["O", 0.889, 0.0702, 0.8109], ["Al", 0.7984, 0.4806, 0.8813], ["Mg", 0.2598, 0.7886, 0.887], ["Al", 0.0093, 0.751, 0.936], ["O", 0.7392, 0.888, 0.7603], ["Al", 0.491, 0.1229, 0.8943], ["O", 0.4776, 0.9698, 0.6525], ["O", 0.8349, 0.1707, 0.653], ["Al", 0.6534, 0.4953, 0.6808], ["Al", 0.6533, 0.3353, 0.8189], ["O", 0.2906, 0.5028, 0.7002], ["Al", 0.0433, 0.2061, 0.9382], ["O", 0.5422, 0.1449, 0.8088], ["O", 0.1797, 0.4862, 0.861], ["O", 0.6583, 0.8285, 0.9637], ["O", 0.1634, 0.8409, 0.6516], ["Mg", 0.1603, 0.5817, 0.9376], ["Al", 0.9361, 0.4896, 0.8206], ["O", 0.1628, 0.8464, 0.9635], ["O", 0.9477, 0.308, 0.6997], ["Al", 0.7945, 0.3221, 0.6798], ["O", 0.5168, 0.4941, 0.653], ["O", 0.9985, 0.5068, 0.964], ["Al", 0.4833, 0.1712, 0.709], ["O", 0.8314, 0.8803, 0.8617], ["O", 0.1123, 0.5858, 0.8064], ["O", 0.5167, 0.8951, 0.7945], ["O", 0.3739, 0.3216, 0.8487], ["O", 0.0828, 0.6801, 0.9118], ["O", 0.9978, 0.9942, 0.6522], ["Al", 0.0093, 0.8142, 0.7349], ["Al", 0.3325, 0.9923, 0.9496], ["Al", 0.9718, 0.1618, 0.6802], ["O", 0.3512, 0.5402, 0.8093], ["O", 0.8351, 0.9882, 0.6965], ["O", 0.3365, 0.7922, 0.844], ["O", 0.3317, 0.6683, 0.9644], ["Al", 0.8084, 0.1527, 0.8335], ["O", 0.1537, 0.6729, 0.6938], ["Al", 0.2588, 0.6111, 0.8304], ["O", 0.5044, 0.3441, 0.7], ["Al", 0.3227, 0.847, 0.6784], ["Mg", 0.8063, 0.6829, 0.7924], ["O", 0.8547, 0.1909, 0.9604], ["Al", 0.1691, 0.522, 0.6744], ["Al", 0.7599, 0.2553, 0.9369], ["O", 0.6967, 0.6805, 0.6969], ["O", 0.8962, 0.2106, 0.8678], ["O", 0.4035, 0.0656, 0.8582], ["O", 0.111, 0.0538, 0.8568], ["Al", 0.2954, 0.1361, 0.8424], ["O", 0.648, 0.113, 0.9093], ["O", 0.1395, 0.1606, 0.698], ["Al", 0.745, 0.0333, 0.8884], ["O", 0.1003, 0.3882, 0.9138], ["O", 0.98, 0.8596, 0.8078], ["O", 0.0853, 0.9931, 0.7511], ["Al", 0.5751, 0.7774, 0.7823], ["O", 0.826, 0.5024, 0.6931], ["Mg", 0.337, 0.3537, 0.6794], ["Al", 0.3781, 0.6659, 0.7211], ["O", 0.9727, 0.8664, 0.9149], ["O", 0.2682, 0.6199, 0.7533], ["O", 0.9911, 0.0316, 0.964], ["O", 0.4922, 0.2806, 0.91], ["O", 0.5222, 0.3807, 0.7998], ["O", 0.6803, 0.3453, 0.6517], ["Al", 0.5015, 0.4069, 0.8789], ["O", 0.847, 0.683, 0.6515]]}, "definitions": "The barrier for holes is the channel's valence edge less the insulator's, and that for electrons is the insulator's conduction edge less the channel's. By our own rule, the glass's valence edge passes over one filled level for every 20 anions, which in oxides usually puts it 0.2 to 0.7 eV under the highest, and with nitrogen can put it further. Its conduction edge passes over up to as many empty levels that are spread over fewer than ten atoms.", "run_times": ["r²SCAN and HSE06 on the channel's crystal (8 atoms): 8 s on 16 vCPUs (Intel Xeon).", "melt, quench and vibrations of the glass with PET-MAD, 6 runs (120 atoms): 1,024 to 1,135 s each on 4 vCPUs (Intel Xeon).", "r²SCAN relaxation of the glass in the DFT code, 6 runs (120 atoms): 125 to 513 s each on 16 vCPUs (AMD EPYC, Intel Xeon).", "levels of the glass in the DFT code, once with HSE06 and twice with dielectric-dependent PBE0, 6 runs (120 atoms): 179 to 343 s each on 16 vCPUs (AMD EPYC, Intel Xeon).", "melt and quench of the insulator on the channel with PET-MAD, 10 runs (300 atoms): 950 to 1,777 s each on 16 vCPUs (AMD EPYC, Intel Xeon).", "r²SCAN relaxation of the stack in the DFT code, 10 runs (396 atoms): 153 to 339 s each on 16 vCPUs (Intel Xeon)."]}